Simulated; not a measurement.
{"step": "CCN* → C2* + N*", "face": "NiSi(111)", "about": "Part of a network of reactions for the thermal atomic layer deposition of NiSi on itself. The slab was cut from the crystal at rev-vdW-DF2's lattice (a = 5.156, b = 3.364, c = 5.600 Å), and is 8.2 Å thick, with its lowest 57% of atoms held and Ni and Si outermost. In rev-vdW-DF2 it had the lowest surface energy, by only 1 to 3%, of 39 endings of 9 low-index faces that aren't polar, each in its smallest cell, at chemical potentials midway between those of the film's equilibria with its two neighbouring solids. In rev-vdW-DF2's tests of this slab with Cl, CO and an adatom, a finer k-mesh than the energies' moved an energy of adsorption by up to 0.01 eV (0.8%), a wider cell (where the site was the same) by 0.009 eV (0.7%), and more held layers by 0.03 eV (2.3%), where the percentages are of those energies' mean size.", "method": "Plane-wave PAW DFT in our DFT code. rev-vdW-DF2 made the structures and vibrations, from starts that learned potentials proposed, and r²SCAN+rVV10, optB88-vdW and RPBE are single points on those structures. optB88-vdW is close kin to rev-vdW-DF2, so their agreement shows little, and RPBE has no dispersion, so it binds large fragments too weakly. A star marks what is adsorbed. Each fragment is alone in its cell on a clean face, where a film that grows is crowded and rough. Energies are electronic, with no zero-point energy unless they say so. The slab is Ni42Si48, with its lowest 51 atoms held, in a cell of 1.16 nm² by 22.5 Å, with a dipole correction. Its k-mesh is 2×2 shifted for structures and 3×3 shifted for energies, which are extrapolated from a Gaussian smearing of 0.2 eV. Each energy had a search for lower electronic states. rev-vdW-DF2's also tested for a magnet, and the other methods have spin only where it found one. Wavenumbers are with the slab held still, so by the reduced mass the stretch of a bond to one of its atoms is too low, by up to about half where that atom is much the lighter. Reactants and products are each at their lowest found, and apart, from runs that aren't among those timed here. Atoms count as bonded within 1.22 times the sum of their covalent radii plus 0.1 Å, and hollows of different stacking aren't told apart.", "search": "The learned potential PET-MAD began 18 scans and 40 guesses with the bonds half made, and refined the lowest, which it also tried at 24 other places. Another learned potential climbed from 32 copies of the lowest tops. DFT tried 2 of the lowest paths, and a lower one may exist. Moves between sites and conformers are taken to be faster than the step. One calculator jumped between all these structures, which is the likely cause of any warning on its trajectory's energy.", "known_errors": ["Against 15 barriers of small molecules on Ru, Rh, Ir and NiAl, derived from measurements (three are those of functionals that match molecular beams, one of them RPBE), the mean absolute error was 0.41 eV (46% of the mean size) in rev-vdW-DF2, 0.50 (55%) in r²SCAN+rVV10, 0.35 (39%) in optB88-vdW and 0.16 (18%) in RPBE. On average rev-vdW-DF2 put the 7 from the gas 0.56 eV (77%) too low, the 5 splittings on the surface 0.29 eV (31%) too low and the 3 recombinations 0.28 eV (22%) too high. In rev-vdW-DF2, 29 differences between them of over 0.2 eV (0.87 on average) were 58% off, and 86% had the right sign. So rev-vdW-DF2 missed our pass mark (0.2 eV and 25%, with differences under 50% off and 85% right in sign). RPBE met it. Trends between faces are barely tested. No measured case had a halogen, a precursor or a large ligand, or was on Mo or a silicide.", "No measured case had B, Si, P, a bare cluster or a C–C scission, and the error in an energy of formation grows with each atom.", "A random 162 steps were searched again on PET-MAD alone, about three times as hard and from another seed. In rev-vdW-DF2 its top was over 0.1 eV lower (about 14% of a typical barrier) in 24, and that much higher in 11. Only 10 of the lower ones were converged saddles that lead to the products, and those were at most 0.5 eV lower.", "As a test of the program alone, VASP made r²SCAN+rVV10 single points on the same structures for 1099 steps of smaller fragments without spin. Its barriers differed from our DFT code's by a mean 0.004 eV (0.6% of their mean size), and by at most 0.03."], "outcome": "The top is a saddle that was converged on DFT's forces, with a negative curvature along its mode. DFT relaxations from its two sides gave the structures before and after it. Those could stop at 0.05 eV/Å, so either may be a shelf and no true minimum.", "top_above_the_reactants_eV": {"rev-vdW-DF2": 1.67, "r²SCAN+rVV10": 1.76, "optB88-vdW": 1.59, "RPBE": 1.66, "range": "0.17 eV, 10% of their mean size (0.17 eV without RPBE)"}, "reaction_energy_eV": {"rev-vdW-DF2": 0.3, "r²SCAN+rVV10": 0.32, "optB88-vdW": 0.24, "RPBE": 0.23, "range": "0.09 eV, 33% of their mean size (0.08 eV without RPBE)", "signs": "agree"}, "rates": {"about": "By transition-state theory, at kT/h over the highest in free energy of the top and the two sides, with no tunnelling, diffusion or count of equivalent paths. Where two fragments meet, a constant is per site, and is to be multiplied by both coverages. The adsorbate's atoms vibrate harmonically on a rigid slab, with imaginary modes and those under 50 cm⁻¹ raised to that, which understates the entropy of what is loosely bound.", "°C": [200, 300, 400], "forward": {"rev-vdW-DF2_zero_point_change_to_the_top_eV": -0.07, "rev-vdW-DF2_prefactor_over_the_top_at_300_°C_per_s": "2.1e+13", "log10_rate_constant_per_s": {"rev-vdW-DF2": [-3.8, -0.7, 1.5], "r²SCAN+rVV10": [-4.7, -1.5, 0.8], "optB88-vdW": [-2.9, 0.0, 2.0], "RPBE": [-3.6, -0.6, 1.6], "range": [1.8, 1.5, 1.2], "range_without_RPBE": [1.8, 1.5, 1.2]}}, "backward": {"rev-vdW-DF2_zero_point_change_to_the_top_eV": -0.04, "rev-vdW-DF2_prefactor_over_the_top_at_300_°C_per_s": "1.9e+13", "log10_rate_constant_per_s": {"rev-vdW-DF2": [-1.0, 1.5, 3.3], "r²SCAN+rVV10": [-1.7, 1.0, 2.9], "optB88-vdW": [-0.9, 1.7, 3.4], "RPBE": [-1.6, 1.1, 2.9], "range": [0.8, 0.7, 0.5], "range_without_RPBE": [0.8, 0.7, 0.5]}}}, "in_rev-vdW-DF2": {"apart": {"CCN*": "C to 1 Ni and 2 Si; C to 1 Ni and 1 Si; N to 1 Ni and 1 Si", "C2*": "C to 1 Ni and 2 Si (×2)", "N*": "N to 3 Si"}, "along_the_path": {"before": {"eV_against_the_top_on_the_structures_mesh": -1.04, "parting_C2–N3_Å": 1.42, "bonded": "C to 1 Ni and 1 Si (×2); N to 1 Ni and 2 Si"}, "top": {"eV_against_the_top_on_the_structures_mesh": 0.0, "parting_C2–N3_Å": 2.18, "bonded": "C to 1 Ni and 1 Si; C to 1 Si; N to 1 Ni and 2 Si"}, "after": {"eV_against_the_top_on_the_structures_mesh": -0.17, "parting_C2–N3_Å": 2.79, "bonded": "C to 1 Ni and 1 Si; C to 2 Si; N to 1 Ni and 2 Si"}}, "at_the_top": {"bonds_to_the_slab_Å": {"C1–Si(s)": [1.9], "C1–Ni(s)": [1.93], "C2–Si(s)": [1.88], "N3–Si(s)": [1.73, 1.73], "N3–Ni(s)": [2.17]}, "own_bonds_Å": {"C1–C2": 1.29}, "bader_charge_e": -3.35, "bader_charges_e": {"C1": -0.82, "C2": -0.68, "N3": -1.85}, "work_function_eV": {"clean": 4.92, "with_it": 5.03}, "d_band_centre_of_the_bonded_atoms_when_clean_eV": -2.1, "largest_move_of_a_slab_atom_Å": 0.44, "wavenumbers_cm-1": "271i 240 297 349 423 476 578 808 1619", "structure_Å": "C1 0.00 0.00 0.76; C2 1.28 0.13 0.84; N3 1.61 2.20 0.24; Si(s) -0.25 -1.61 -0.21; Ni(s) -1.59 0.61 -0.13; Si(s) 2.89 -0.37 0.00; Ni(s) 2.21 1.19 -1.58; Si(s) 0.09 2.34 -0.58; Si(s) 3.14 2.85 -0.23"}}, "run_times": ["a search for a fragment's poses with the learned potential PET-MAD (93 atoms): 506 s on 16 vCPUs (AMD EPYC).", "a search for a step's saddles with the learned potential PET-MAD (93 atoms): 482 s on 16 vCPUs (Intel Xeon).", "rev-vdW-DF2 search for a saddle and its ends in our DFT code, with the learned potential PET-MAD choosing the steps (93 atoms): 437 s on 16 vCPUs (AMD EPYC).", "rev-vdW-DF2 relaxation of a slab in our DFT code (90 atoms): 40 s on 16 vCPUs (AMD EPYC).", "rev-vdW-DF2 single point on a slab in our DFT code, with a search for lower electronic states, 3 runs (90 to 93 atoms): 17 to 255 s each on 16 vCPUs (AMD EPYC).", "r²SCAN+rVV10 single point on a slab in our DFT code, with a search for lower electronic states, 2 runs (90 to 93 atoms): 106 to 144 s each on 16 vCPUs (AMD EPYC).", "optB88-vdW single point on a slab in our DFT code, with a search for lower electronic states, 2 runs (90 to 93 atoms): 37 to 71 s each on 16 vCPUs (AMD EPYC, Intel Xeon).", "RPBE single point on a slab in our DFT code, with a search for lower electronic states, 2 runs (90 to 93 atoms): 27 to 51 s each on 16 vCPUs (AMD EPYC, Intel Xeon).", "searches for saddles and their ends with a learned potential, and not DFT (93 atoms): 18 s on one shared H100.", "rev-vdW-DF2 force constants of an adsorbate by finite differences in our DFT code (93 atoms): 301 s on 16 vCPUs (AMD EPYC)."]}